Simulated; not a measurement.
{"step": "RhO(Cp)* → Rh(Cp)* + O*", "abbreviations": {"Cp": "cyclopentadienyl, C5H5"}, "face": "Rh(100)", "about": "Part of a network of reactions for the thermal atomic layer deposition of Rh on itself. The slab was cut from the crystal at rev-vdW-DF2's lattice (a = 3.811 Å), and is 7.6 Å thick, with its lowest 60% of atoms held. In rev-vdW-DF2 its surface energy is 14% above that of the lowest face that was tried, (111). In rev-vdW-DF2's tests of this slab with Cl, CO and an adatom, a finer k-mesh than the energies' moved an energy of adsorption by up to 0.01 eV (0.6%), a wider cell (where the site was the same) by 0.007 eV (0.4%), and more held layers by 0.02 eV (1.1%), where the percentages are of those energies' mean size.", "method": "Plane-wave PAW DFT in our DFT code. rev-vdW-DF2 made the structures and vibrations, from starts that learned potentials proposed, and r²SCAN+rVV10, optB88-vdW and RPBE are single points on those structures. optB88-vdW is close kin to rev-vdW-DF2, so their agreement shows little, and RPBE has no dispersion, so it binds large fragments too weakly. A star marks what is adsorbed. Each fragment is alone in its cell on a clean face, where a film that grows is crowded and rough. Energies are electronic, with no zero-point energy unless they say so. The slab is Rh80, with its lowest 48 atoms held, in a cell of 1.16 nm² by 25 Å, with a dipole correction. Its k-mesh is 2×2 shifted for structures and 3×3 for energies, which are extrapolated from a Gaussian smearing of 0.2 eV. Each energy had a search for lower electronic states. rev-vdW-DF2's also tested for a magnet, and the other methods have spin only where it found one. Wavenumbers are with the slab held still, so by the reduced mass the stretch of a bond to one of its atoms is too low, by up to about half where that atom is much the lighter. Reactants and products are each at their lowest found, and apart, from runs that aren't among those timed here. Atoms count as bonded within 1.22 times the sum of their covalent radii plus 0.1 Å, and hollows of different stacking aren't told apart.", "search": "The learned potential PET-MAD began 18 scans and 40 guesses with the bonds half made, and refined the lowest, which it also tried at 24 other places. Another learned potential climbed from 32 copies of the lowest tops. A second search began from a low pose of RhO(Cp)* that DFT had relaxed, and DFT also tried pulling that apart. DFT tried 5 of the lowest paths, and a lower one may exist. Moves between sites and conformers are taken to be faster than the step. One calculator jumped between all these structures, which is the likely cause of any warning on its trajectory's energy.", "known_errors": ["Against 15 barriers of small molecules on Ru, Rh, Ir and NiAl, derived from measurements (three are those of functionals that match molecular beams, one of them RPBE), the mean absolute error was 0.41 eV (46% of the mean size) in rev-vdW-DF2, 0.50 (55%) in r²SCAN+rVV10, 0.35 (39%) in optB88-vdW and 0.16 (18%) in RPBE. On average rev-vdW-DF2 put the 7 from the gas 0.56 eV (77%) too low, the 5 splittings on the surface 0.29 eV (31%) too low and the 3 recombinations 0.28 eV (22%) too high. In rev-vdW-DF2, 29 differences between them of over 0.2 eV (0.87 on average) were 58% off, and 86% had the right sign. So rev-vdW-DF2 missed our pass mark (0.2 eV and 25%, with differences under 50% off and 85% right in sign). RPBE met it. Trends between faces are barely tested. No measured case had a halogen, a precursor or a large ligand, or was on Mo or a silicide.", "In all 26 whole reactions that were checked against tabulated enthalpies (of metal halides, carbonyls and RuO₄), all four methods put the way from the gaseous precursor to the film too far uphill, by a mean 1.6 to 1.9 eV a molecule (47% to 57% of the mean size). Their spread doesn't show this error, and how it's shared among the steps is unknown.", "A random 162 steps were searched again on PET-MAD alone, about three times as hard and from another seed. In rev-vdW-DF2 its top was over 0.1 eV lower (about 14% of a typical barrier) in 24, and that much higher in 11. Only 10 of the lower ones were converged saddles that lead to the products, and those were at most 0.5 eV lower.", "As a test of the program alone, VASP made r²SCAN+rVV10 single points on the same structures for 1099 steps of smaller fragments without spin. Its barriers differed from our DFT code's by a mean 0.004 eV (0.6% of their mean size), and by at most 0.03."], "outcome": "The top is a saddle that was converged on DFT's forces, with a negative curvature along its mode. DFT relaxations from its two sides gave the structures before and after it. Those could stop at 0.05 eV/Å, so either may be a shelf and no true minimum.", "top_above_the_reactants_eV": {"r²SCAN+rVV10": 0.67, "optB88-vdW": 0.7, "RPBE": 0.83}, "reaction_energy_eV": {"rev-vdW-DF2": 0.05, "r²SCAN+rVV10": 0.06, "optB88-vdW": -0.03, "RPBE": -0.52, "range": "0.58 eV, 352% of their mean size (0.09 eV without RPBE)", "signs": "differ, but only by RPBE's"}, "rates": {"about": "By transition-state theory, at kT/h over the highest in free energy of the top and the two sides, with no tunnelling, diffusion or count of equivalent paths. Where two fragments meet, a constant is per site, and is to be multiplied by both coverages. The adsorbate's atoms vibrate harmonically on a rigid slab, with imaginary modes and those under 50 cm⁻¹ raised to that, which understates the entropy of what is loosely bound.", "°C": [200, 300, 400], "forward": {"rev-vdW-DF2_zero_point_change_to_the_top_eV": -0.04, "rev-vdW-DF2_prefactor_over_the_top_at_300_°C_per_s": "2.5e+12", "log10_rate_constant_per_s": {"rev-vdW-DF2": [5.4, 6.6, 7.5], "r²SCAN+rVV10": [5.6, 6.8, 7.7], "optB88-vdW": [5.3, 6.6, 7.5], "RPBE": [4.0, 5.5, 6.5], "range": [1.6, 1.3, 1.2], "range_without_RPBE": [0.3, 0.2, 0.2]}}, "backward": {"rev-vdW-DF2_zero_point_change_to_the_top_eV": -0.11, "rev-vdW-DF2_prefactor_over_the_top_at_300_°C_per_s": "3.0e+11", "log10_rate_constant_per_s": {"rev-vdW-DF2": [5.8, 6.8, 7.5], "r²SCAN+rVV10": [6.2, 7.1, 7.8], "optB88-vdW": [4.9, 6.0, 6.9], "RPBE": [-1.7, 0.6, 2.2], "range": [7.9, 6.5, 5.6], "range_without_RPBE": [1.3, 1.1, 0.9]}}}, "in_rev-vdW-DF2": {"apart": {"RhO(Cp)*": "Rh to 4 Rh; C to 1 Rh (×5); O to 1 Rh", "Rh(Cp)*": "Rh to 4 Rh", "O*": "O to 4 Rh"}, "along_the_path": {"before": {"eV_against_the_top_on_the_structures_mesh": -0.08, "parting_Rh1–O12_Å": 2.01, "bonded": "Rh to 4 Rh; C to 1 Rh (×4); O to 2 Rh"}, "top": {"eV_against_the_top_on_the_structures_mesh": 0.0, "parting_Rh1–O12_Å": 2.33, "bonded": "Rh to 4 Rh; C to 1 Rh (×4); O to 2 Rh"}, "after": {"eV_against_the_top_on_the_structures_mesh": -0.28, "parting_Rh1–O12_Å": 3.21, "bonded": "Rh to 4 Rh; C to 1 Rh (×4); O to 3 Rh"}}, "at_the_top": {"bonds_to_the_slab_Å": {"Rh1–Rh(s)": [2.5, 2.54, 2.66, 2.67], "C2–Rh(s)": [2.13], "C4–Rh(s)": [2.33], "C8–Rh(s)": [2.32], "C10–Rh(s)": [2.1], "O12–Rh(s)": [1.98, 2.07]}, "own_bonds_Å": {"C2–C4": 1.46, "Rh1–C6": 2.05, "C4–C6": 1.47, "Rh1–H7": 2.0, "C6–H7": 1.15, "C6–C8": 1.46, "C2–C10": 1.48, "C8–C10": 1.47, "Rh1–O12": 2.33}, "bader_charge_e": -0.81, "bader_charges_e": {"Rh1": 0.17, "C2": -0.09, "C4": -0.09, "C6": -0.11, "C8": -0.1, "C10": -0.09, "O12": -0.79}, "work_function_eV": {"clean": 5.37, "with_it": 4.61}, "d_band_centre_of_the_bonded_atoms_when_clean_eV": -1.7, "largest_move_of_a_slab_atom_Å": 0.23, "wavenumbers_cm-1": "178i 94 111 120 134 157 181 268 287 304 398 462 516 588 741 748 751 771 783 864 874 894 919 963 986 1017 1184 1240 1245 1290 1318 2507 3014 3025 3086 3092", "structure_Å": "Rh1 0.00 0.00 1.76; C2 4.12 -0.70 2.05; H3 4.94 -1.26 2.52; C4 2.73 -1.12 2.23; H5 2.49 -2.08 2.69; C6 1.93 0.08 2.45; H7 1.21 0.13 3.35; C8 2.77 1.25 2.18; H9 2.54 2.23 2.60; C10 4.15 0.78 2.03; H11 4.97 1.33 2.50; O12 0.05 -2.28 1.28; Rh(s) -1.19 -1.41 0.01; Rh(s) -1.14 1.36 0.01; Rh(s) 1.61 -1.44 0.21; Rh(s) 1.62 1.40 0.17; Rh(s) 4.30 -1.36 0.04; Rh(s) 4.31 1.33 0.01"}}, "run_times": ["a search for a fragment's poses with the learned potential PET-MAD (92 atoms): 1,203 s on 16 vCPUs (Intel Xeon).", "a search for a step's saddles with the learned potential PET-MAD, 2 runs (92 atoms): 460 to 1,017 s each on 16 vCPUs (Intel Xeon).", "rev-vdW-DF2 search for a saddle and its ends in our DFT code, with the learned potential PET-MAD choosing the steps, 4 runs (92 atoms): 692 to 2,571 s each on 16 vCPUs (AMD EPYC, Intel Xeon).", "rev-vdW-DF2 relaxation of a slab in our DFT code (80 atoms): 67 s on 16 vCPUs (Intel Xeon).", "rev-vdW-DF2 single point on a slab in our DFT code, with a search for lower electronic states, 3 runs (80 to 92 atoms): 36 to 509 s each on 16 vCPUs (AMD EPYC).", "r²SCAN+rVV10 single point on a slab in our DFT code, with a search for lower electronic states, 2 runs (80 to 92 atoms): 157 to 169 s each on 16 vCPUs (AMD EPYC).", "optB88-vdW single point on a slab in our DFT code, with a search for lower electronic states, 2 runs (80 to 92 atoms): 129 to 138 s each on 16 vCPUs (Intel Xeon).", "RPBE single point on a slab in our DFT code, with a search for lower electronic states, 2 runs (80 to 92 atoms): 108 to 153 s each on 16 vCPUs (Intel Xeon).", "searches for saddles and their ends with a learned potential, and not DFT (92 atoms): 30 s on one shared H100.", "rev-vdW-DF2 force constants of an adsorbate by finite differences in our DFT code, 2 runs (92 atoms): 751 to 866 s each on 16 vCPUs (AMD EPYC)."]}